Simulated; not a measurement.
{"film": "amorphous In–Ga–Zn oxide (In:Ga:Zn = 4:2:3)", "defect": "one H in an oxygen vacancy", "series": "Single H atoms in oxygen vacancies in amorphous In–Ga–Zn oxide (In:Ga:Zn = 4:2:3), from site to site", "method": "Plane-wave PAW DFT in our DFT code, at the one k-point (¼, ¼, ¼) and at the film's own fixed lattice. r²SCAN found the structures, with the middle of a smooth cutoff at 330 eV in the searches and then at 540 eV. HSE06, DD-PBE0 and HISS are single points at those structures, at 510 eV. DD-PBE0 has 1/ε∞ = 0.267 of exact exchange, by the film's calculated ε∞, and HISS is a double range-separated hybrid. An even number of electrons was relaxed without spin, and then tested for a lower magnetic state in r²SCAN, but in the hybrids only at saddles with a narrow gap. \"HSE06, relaxed\" is no single point, but has each structure converged again in HSE06. At each charge DFT relaxed starting structures about the site, and for a full shell that stayed there a learned potential proposed more. The lowest form at the site was taken, which needn't be the lowest in the cell. Where hops were searched, it then settled, step by step, into any lower minimum that it reaches with its electrons kept, either over less than 0.2 eV or, if that minimum is no hop away, by a way no higher than its lowest hop. Values are for the settled form unless they say otherwise. Only forms with the H on metal were searched, and a hydroxyl beside trapped electrons may lie lower. Further electrons count as the defect's if a metal within 4.2 Å of the H has a good share of them, so their trap may be a new bond beside it. Some starts at −1 moved metals or an O by 1 to 3 Å to make room for one, and how fast such a form arises is unknown. The learned potential followed up only the first round of those starts, and only where that gave a new or lower form. A formation energy has the Fermi level at the conduction edge, counts O from ½O₂ and H from ½H₂ at rest, and has Kumagai and Oba's correction for a charge's images. A level (q/q′) is the Fermi level at which those charges tie. Levels are counted from the same method's conduction edge in the perfect cell, with its atoms at rest, so a negative one is in the gap and a positive one in the band. That edge is at Γ, from a 2×2×2 mesh. Electrons that spread over more than a quarter of the atoms are the band's, and give no value. Atoms' shares and charges, lengths and harmonic wavenumbers are r²SCAN's. A free energy adds the ideal gas and three modes for each atom that comes or goes, and no other change in the film's vibrations or edges. To see whether the glass itself had relaxed, each full shell's form was undone, with any missing O put back in the best of up to 25 holes. A form one hop away wasn't, and may include such a gain. It's the end of one of the lowest few hops, and others may end lower. In, Ga and Zn count as bonded to O within 2.65, 2.35 and 2.5 Å, and to H within 2.45, 2.2 and 2.25. A bond to O is broken or made if it passes that by 0.15 Å on both sides. Coordinates are in Å from the O, the vacant site, the H or the middle of two H.", "film's_making": "The film is modelled by 6 cubic, periodic and stoichiometric cells of 168 atoms, with no surface and no hydrogen of their own. A learned potential cooled each from a melt, at 10 K/ps from 1,900 to 700 K, at no pressure. 2 more of this film's cells were dropped for beginning to crystallise. r²SCAN relaxed the cells to zero pressure, though a cube keeps a shear stress of about 1 GPa, and aged them: it put a vacancy (neutral, and +2) or a proton at each O, or a hydride beside each metal atom, relaxed, undid that and relaxed again, and kept any form that was over 0.04 eV lower with no O–O or metal–metal bond. A wider search can still find lower ones. A sputtered or ALD film isn't made so, and its structure may differ.", "known_errors": "At 34 sites r²SCAN's search was repeated with twice the effort and another seed. Of their 60 forms, 49 kept their energy within 0.05 eV. Seven came out lower, by up to 0.4 eV (about 30% of r²SCAN's gap), and four higher, by up to 0.75. Forms in five compositions were relaxed again in cells eight times as large, in r²SCAN at the lower cutoff and with no new search. Some bare vacancies then gave their electrons to the band, and fell by 0.4 to 1.5 eV (30% of r²SCAN's gap or more), so the small cell can hold forms that a film wouldn't. They were all three neutral ones whose filled level lay within 0.3 eV of the conduction edge, three of 13 from there to 0.7, and seven of nine at +1 within 0.6, but none of 13 deeper forms. With electrons kept at the defect, 39 levels moved by 0.05 eV (root mean square; 4% of that gap), and 81 formation energies by 0.06, but 20 others, in which more than five atoms move over 0.5 Å, by 0.18 (15%). At the same structures, 16 r²SCAN levels differed in VASP by 0.04 eV, and 40 formation energies by 0.07 (root mean squares; 3 and 5% of the gap). From each method's conduction edge, 29 levels lay on average 0.57 eV higher in r²SCAN than in the RPA with G₀W₀'s edge, and 0.40 higher in HSE06 (19 and 14% of G₀W₀'s gap). DD-PBE0's and HISS's differed from the RPA's by 2 and 5% of it (root mean squares), though their gaps are 17% wider. Those tests were made before starts that rearrange the film were added at −1. With about twice the starts, that form's energy then stayed within 0.05 eV at 11 of 16 sites, fell at two, by up to 0.7 eV (about half of r²SCAN's gap), and rose at three, by up to 0.5. In cells eight times as large, 20 forms with two electrons trapped beside one H were relaxed again too. Five of the nine whose filled level lay over r²SCAN's conduction edge or within 0.3 eV of it gave them to the band, but none of 11 deeper ones. With their electrons kept, their levels moved by 0.05 eV (root mean square; 3% of r²SCAN's gap). ", "lab_check": "We found no measured thermodynamic level or formation energy of this defect in an amorphous film, so those and their trends with composition are unchecked. In crystalline ZnO, r²SCAN makes H on an O site a shallow donor, as is observed. Five of hydrogen's harmonic wavenumbers in crystalline ZnO and In₂O₃ were 5.3% from measured ones in r²SCAN (root mean square, with the stretches' anharmonicity taken out), which just misses our bar of 5%. This defect's two were 8% low and 5% high. HSE06's gap of amorphous InGaZnO₄ is 21% under measured ones, and DD-PBE0's and HISS's are 8 to 9% over.", "cell": {"atoms": "In32 Ga16 Zn24 O96", "side_Å": 12.93, "film's_density_g/cm³": 6.04}, "site": "cell 2, site 73 (In2Zn2), an O that was chosen at random, apart from its cell's others", "that_O_in_the_perfect_film": {"its_metals_(and_how_many_O_each_has)": "Zn at 2.09 Å (5 O), In at 2.10 Å (5 O), Zn at 2.13 Å (4 O), In at 2.14 Å (6 O)", "Bader_charge_e": -1.27, "electron's_potential_energy_over_the_mean_at_O_eV": -0.23, "atoms_within_3.5_Å_xyz": "O 0.00 0.00 0.00; Zn -1.75 -1.14 -0.07; In 1.90 -0.91 0.04; Zn -0.05 0.16 2.12; In 0.17 1.14 -1.81; O -1.66 -0.99 1.96; O 1.74 -0.69 2.15; O -2.90 0.45 -0.34; O 1.60 2.46 -0.56; O -0.81 -2.11 -2.02; O 1.80 -0.22 -2.47; O -1.48 2.54 -1.65; In -2.48 2.36 0.21; O 1.83 -2.92 -0.45"}, "cell's_gap_eV": {"r²SCAN": 1.25, "HSE06": 2.36, "DD-PBE0": 3.23, "HISS": 3.31, "HSE06, relaxed": 2.39}, "calculated_static_permittivity_in_the_correction": 13.1, "charges": [{"charge": "+1", "starting_structures": "28", "hydrogen_is": "H on metal", "hydrogen": [{"nearest_O_Å": 2.769, "its_metals": "In at 1.89 Å (4 O), In at 2.00 Å (5 O)", "Bader_charge_e": -0.45}], "from_the_chosen_site_Å": 0.39, "film's_change": {"furthest_move": "O by 0.63 Å", "move_over_0.5_Å": "1 O and 1 Zn", "bonds_broken": "1 Zn–O", "bonds_made": "1 Ga–O and 1 Zn–O"}, "atoms_within_3.5_Å_xyz": "H 0.00 0.00 0.00; In 1.69 -0.79 0.30; In 0.06 1.18 -1.61; Zn -2.00 -1.30 0.27; O 1.67 -0.19 -2.20; O -1.03 -2.04 -1.57; O 1.45 2.43 -0.21; O 1.56 -0.61 2.37; O -1.74 -0.94 2.23; O -2.95 0.41 -0.03; Zn -0.13 -0.11 2.98; O -1.60 2.53 -1.30; O 1.62 -2.83 -0.07; O -1.21 0.52 -3.09; O 3.48 0.00 -0.16", "H's_wavenumbers_cm⁻¹": [1248, 984, 652], "formation_energy_eV": {"r²SCAN": 3.2, "HSE06": 3.21, "DD-PBE0": 3.6, "HISS": 3.86, "HSE06, relaxed": 3.23}, "of_which_the_images'_correction_in_r²SCAN_eV": 0.09, "a_lower_form_one_hop_away": {"hop": "from H on metal to a hydroxyl", "barrier_in_r²SCAN_eV": 1.47, "formation_energy_eV": {"r²SCAN": 2.71, "HSE06": 2.65, "DD-PBE0": 3.05, "HISS": 3.4, "HSE06, relaxed": 2.7}}, "to_add_for_a_free_energy_eV": {"for its O, against 0.2 bar of O₂": {"100 °C": -0.38}, "for its H, against 0.05 bar of H₂": {"100 °C": 0.29}, "note": "Those two gases can't be in equilibrium together. In H₂, water sets a far lower potential for O, which wasn't calculated."}}, {"charge": "0", "starting_structures": "6, of which 5 gave electrons to the conduction band", "hydrogen_is": "H on metal", "hydrogen": [{"nearest_O_Å": 2.784, "its_metals": "Zn at 1.64 Å (3 O), In at 2.15 Å (4 O)", "Bader_charge_e": -0.46}], "trapped_electrons": {"of_the_highest_filled_level": "In with 3 O has 25% (and gains 0.43 e), In with 5 O has 10% (and gains 0.21 e)", "closest_of_those_metals": "In–In at 3.13 Å, against 3.25 in the perfect film"}, "from_the_chosen_site_Å": 1.68, "film's_change": {"furthest_move": "O by 0.50 Å"}, "trapped_electrons'_Kohn–Sham_level_eV": {"r²SCAN": -0.38, "HSE06": -0.98, "DD-PBE0": -1.78, "HISS": -1.59, "HSE06, relaxed": -0.9}, "formation_energy_eV": {"r²SCAN": 4.52, "HSE06": 4.45, "DD-PBE0": 4.49, "HISS": 4.83, "HSE06, relaxed": 4.44}}, {"charge": "−1", "starting_structures": "71, of which 45 gave electrons to the conduction band, 3 went to another place or bonding and 4 trapped their charge elsewhere in the film", "hydrogen_is": "H on metal", "hydrogen": [{"nearest_O_Å": 2.68, "its_metals": "Zn at 1.64 Å (3 O), In at 2.03 Å (4 O)", "Bader_charge_e": -0.47}], "trapped_electrons": {"of_the_highest_filled_level": "In with 3 O has 21% (and gains 0.69 e), In with 5 O has 13% (and gains 0.42 e)", "closest_of_those_metals": "In–In at 2.82 Å, against 3.25 in the perfect film"}, "from_the_chosen_site_Å": 1.96, "film's_change": {"furthest_move": "O by 0.65 Å", "move_over_0.5_Å": "2 O"}, "atoms_within_3.5_Å_xyz": "H 0.00 0.00 0.00; Zn 0.45 -1.09 1.14; In -1.71 0.75 -0.80; O -1.36 2.26 0.49; Zn -0.98 1.33 2.12; O 0.16 -0.11 2.77; O -1.03 -2.49 0.84; O -2.23 -1.14 -1.48; O 2.19 1.03 -1.62; O -0.83 0.96 -2.71; In 0.82 -0.50 -2.96; O -2.60 0.08 1.81; O 2.19 -2.06 1.00; Zn -1.28 -2.81 -1.12; In 2.17 -2.20 -1.16; Ga 2.85 1.67 -0.01; O 1.88 2.30 1.52", "H's_wavenumbers_cm⁻¹": [1566, 738, 660], "trapped_electrons'_Kohn–Sham_level_eV": {"r²SCAN": -0.3, "HSE06": -0.93, "DD-PBE0": -1.71, "HISS": -1.48, "HSE06, relaxed": -0.96}, "formation_energy_eV": {"r²SCAN": 4.51, "HSE06": 4.16, "DD-PBE0": 3.83, "HISS": 4.2, "HSE06, relaxed": 4.12}, "of_which_the_images'_correction_in_r²SCAN_eV": 0.11, "to_add_for_a_free_energy_eV": {"for its O, against 0.2 bar of O₂": {"100 °C": -0.38}, "for its H, against 0.05 bar of H₂": {"100 °C": 0.3}, "note": "Those two gases can't be in equilibrium together. In H₂, water sets a far lower potential for O, which wasn't calculated."}}], "level_(+1/−1)_from_the_conduction_edge_eV": {"r²SCAN": 0.66, "HSE06": 0.48, "DD-PBE0": 0.12, "HISS": 0.17, "HSE06, relaxed": 0.44}, "that_level_with_the_lower_forms_one_hop_away_eV": {"r²SCAN": 0.9, "HSE06": 0.75, "DD-PBE0": 0.39, "HISS": 0.4, "HSE06, relaxed": 0.71}, "stable_charge_at_the_conduction_edge,_before_any_hop": {"r²SCAN": "+1", "HSE06": "+1", "DD-PBE0": "+1", "HISS": "+1", "HSE06, relaxed": "+1"}, "those_methods_agree_on_it": true, "formation_energy_of_this_site's_vacancy_with_no_H,_before_any_settling_elsewhere,_by_charge_eV": {"+2": {"r²SCAN": 3.6, "HSE06": 3.78, "DD-PBE0": 4.54, "HISS": 4.85, "HSE06, relaxed": 3.82}, "0": {"r²SCAN": 3.55, "HSE06": 3.33, "DD-PBE0": 3.38, "HISS": 3.81, "HSE06, relaxed": 3.32}}, "energy_of_filling_it_from_H₂,_for_each_H,_with_electrons_at_the_conduction_edge_eV": {"from charge 0 to +1": {"r²SCAN": -0.35, "HSE06": -0.12, "DD-PBE0": 0.22, "HISS": 0.06, "HSE06, relaxed": -0.09}, "from charge +2 to +1": {"r²SCAN": -0.41, "HSE06": -0.57, "DD-PBE0": -0.95, "HISS": -0.99, "HSE06, relaxed": -0.59}}, "notes": ["At charge 0, in r²SCAN, the highest filled level lies over the conduction edge or within 0.6 eV of it, so in a larger cell the band may take its electrons.", "At charge −1, a start in which the vacancy or its H went to another place or bonding lay 0.6 eV lower in the search."], "note_on_the_runs": "A run of rough relaxations has up to four, with the time of all and the steps of the longest.", "run_times": ["rough r²SCAN relaxations of a search, in our DFT code, 14 runs (168 atoms): 41 to 429 s each on 8 vCPUs (AMD EPYC).", "relaxations with a learned potential, and not DFT, 2 runs (168 atoms): 6 to 7 s each on one shared H100.", "rough r²SCAN relaxations of a search, in our DFT code, 29 runs (168 atoms): 84 to 2,944 s each on 4 vCPUs (AMD EPYC, Intel Xeon).", "r²SCAN relaxation and single point, in our DFT code, 4 runs (168 atoms): 170 to 472 s each on 8 vCPUs (AMD EPYC).", "single points in HSE06, DD-PBE0, HISS, with the search for lower states, in our DFT code, 2 runs (168 atoms): 38 to 45 s each on one H200.", "HSE06 relaxation and single point, in our DFT code, 2 runs (168 atoms): 31 to 34 s each on one H200.", "r²SCAN force constants by finite differences, in our DFT code, 3 runs (168 atoms): 164 to 384 s each on 8 vCPUs (AMD EPYC, Intel Xeon).", "single points in HSE06, DD-PBE0, HISS, with the search for lower states, in our DFT code, 2 runs (168 atoms): 50 to 141 s each on one H100.", "HSE06 relaxation and single point, in our DFT code, 2 runs (168 atoms): 40 to 46 s each on one H100.", "the molecule O₂ in each method, in our DFT code (2 atoms): 291 s on 8 vCPUs (AMD EPYC).", "the molecule H₂ in each method, in our DFT code (2 atoms): 179 s on 8 vCPUs (AMD EPYC).", "single points in r²SCAN, HSE06, DD-PBE0, HISS, with the search for lower states, in our DFT code (168 atoms): 125 s on one H200.", "single points in HSE06, with the search for lower states, in our DFT code (168 atoms): 36 s on one H200."]}